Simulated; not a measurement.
{"formula": "Sc6O5N", "space_group": "C2/m", "property": "plasma frequency and Fermi velocity", "method": {"name": "r²SCAN", "program": "The DFT code and BoltzTraP2 26.3.1", "known_error": "In our tests on 28 metals, its plasma frequencies missed the measured ones by 13% in the median and were mostly too high, most of all in the magnets Fe and FeSn, at 1.7 and 2.6 times the measured."}, "notes": ["BoltzTraP2 interpolated the bands from 4069 irreducible k-points. The sums over the Fermi surface are at 300 K, without spin–orbit coupling. The plasma frequency is Drude's, unscreened. All electrons are taken to have one mean free path λ, which isn't calculated. Correlations that make electrons heavier are left out."], "values": {"plasma_frequency_eV": 5.17, "rms_fermi_velocity_1e5_m_per_s": 5.88, "resistivity_times_mean_free_path_1e-16_ohm_m2": 11.3, "lowest_plasma_frequency_eV": 4.55, "highest_plasma_frequency_eV": 5.62, "resistivity_times_mean_free_path_along_best_axis_1e-16_ohm_m2": 9.9, "resistivity_times_mean_free_path_along_worst_axis_1e-16_ohm_m2": 13.7}, "structure": {"cell": {"a": 5.451, "b": 9.451, "c": 5.461, "beta": 109.42}, "sites": [["Sc", "4i", 0.2546, 0, 0.7417], ["Sc", "8j", 0.2435, 0.3378, 0.7425], ["O", "2a", 0, 0, 0], ["O", "4g", 0, 0.3321, 0], ["O", "4h", 0, 0.1673, 0.5], ["N", "2d", 0, 0.5, 0.5]], "relaxed_in": "r²SCAN", "starting_structure": "a calculated one from the Alexandria database"}, "ground_state": {"method": "r²SCAN", "program": "dft", "energy_above_hull_meV_per_atom": 46, "magnetic_order": "none"}, "notes_on_the_results": {"notes": ["The plasma frequency is 5.62 eV at 5° from a, 5.29 along b and 4.55 at 5° from the normal to the ab plane, with a root mean square of 5.17. On their own k-mesh, these sums have 0.33 states per eV and atom at the Fermi level.", "The resistivity times λ is 9.90 × 10⁻¹⁶ Ω m² at 7° from a, 10.9 along b and 13.7 at 7° from the normal to the ab plane, with a harmonic mean of 11.3."]}, "run_times": {"this_property": ["r²SCAN single point with band energies, 8 runs (12 atoms, 7×7×7 k-mesh): from 6 s (bands at 165 k-points) to 34 s (bands at 2,034 k-points) on 16 vCPUs (AMD EPYC), summing to 2.5 min.", "BoltzTraP2, band interpolation and Boltzmann transport, 3 runs (12 atoms, 6 bands): from 7 s (165 irreducible k-points) to 11 s (1,241 irreducible k-points) on 4 vCPUs (Intel Xeon), summing to 29 s.", "BoltzTraP2, band interpolation and Boltzmann transport (12 atoms, 6 bands, 4,069 irreducible k-points): 40 s on 32 vCPUs (Intel Xeon).", "Together these used 63 vCPU-minutes."]}}